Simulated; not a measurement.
{"formula": "Sc4Co3", "space_group": "R-3m", "property": "magnetocrystalline anisotropy and orbital moments", "method": {"name": "r²SCAN with spin–orbit coupling, in the projected form, by second variation, summed by tetrahedra, without the spins' canting", "program": "dft", "known_error": "On 20 ferromagnetic metals in our tests, given their measured structures and orders, it had the measured easy direction for 16 and the anisotropy constant within a factor of two for 10, but another order can reverse its sign. r²SCAN has no unique form for spins that can tilt. On 60 random magnets with small cells, in the DFT code but with smearing, older PAW data and coarser k-meshes, the spin–orbit part in its multicollinear form, which we trust less, differed from the projected form's by a median of 21%, and had the other sign for 6."}, "notes": ["In the calculated order, spins are opposed in 1/3 of the Co1–Co2 pairs at 3.07 Å and in 2/3 of the Co2–Co2 pairs at 4.26 Å. An element's sites are numbered as they come in the structure. The real crystal's pattern can be another.", "The anisotropy is for 0 K, and includes the dipolar energy. We haven't tested the orbital moments against measurements.", "The remaining notes are on the crystal's structure and ground state.", "r²SCAN puts the magnetic metals Cr, Fe and Co too low in energy beside many of their compounds, so one that has been made can seem unstable, most of all where that element is among its competing phases.", "r²SCAN can give a metal moments that are too large, or that the real one lacks, and can choose the wrong order."], "caution": "The crystal's structure or ground state is in some doubt; see the notes after the results.", "structure": {"cell": {"a": 4.408, "c": 21.427}, "sites": [["Sc", "6c", 0, 0, 0.1259], ["Sc", "6c", 0, 0, 0.377], ["Co", "3a", 0, 0, 0], ["Co", "6c", 0, 0, 0.2536]], "relaxed_in": "r²SCAN", "starting_structure": "a calculated one from the Alexandria database"}, "values": {"anisotropy_constant_MJ_per_m3": 0.0021, "anisotropy_energy_meV_per_magnetic_atom": 0.0005, "hard_axis": "[0.50 1 −0.12]", "direction_is_clear_of_the_k_point_error": false, "orbital_moments_μB": {"spins along [0.50 1 0.27]": {"Co1": 0.042, "Co2": 0.041}, "spins along a": {"Co1": 0.04, "Co2": 0.04}}}, "ground_state": {"method": "r²SCAN", "program": "dft", "energy_above_hull_meV_per_atom": 108, "magnetic_order": "antiferromagnetic"}, "notes_on_the_results": {"notes": ["Spin–orbit coupling is added to the collinear state by second variation. In r²SCAN the spin moments within atomic spheres are Co1 ±1.09, Co2 ±0.98 μB.", "The easiest direction comes out as [0.50 1 0.27]. Spins along a cost 0.0005 meV per magnetic atom more, and along [0.50 1 −0.12], the hardest, 0.0889. The barrier between the first two is K = 0.0021 MJ/m³, to within about 0.0046 from the k-points and how they are summed. K is too near its error, so which direction is easier isn't settled. The order has less symmetry than the crystal, and this is for the domain whose spins are reversed by the shortest step along [110] and kept by that along a.", "In meV per magnetic atom, the energy along a less that along [0.50 1 0.27] is made of −0.0006 from spin–orbit coupling in second variation with smearing, +0.0019 from removing the smearing and −0.0008 from the dipolar fields between the atoms (without a sample's shape). Half the change in each element's spin–orbit energy is Sc +0.0008, Co −0.0016. That splits what two elements cause together equally between them, and would add up to the first part if second order were exact. The shares leave out what removing the smearing adds, so they are at best a rough guide to which element causes the anisotropy.", "Orbital moments are means over a site's atoms, projected on orthogonalised (Löwdin) atomic orbitals, in second variation, and positive where parallel to the atom's spin.", "The dipolar part is summed over the spin density of the run without spin–orbit coupling. It leaves out each atom's field on itself, taking an atom to be all the points that lie nearest to it.", "In its projected form, r²SCAN sees the spin density only along the direction that is being tested, so a tilt of the spins away from that direction has no exchange field. Symmetry lets the spins cant when they lie along some of these directions. The projected form leaves out the energy of that canting, which can exceed the whole anisotropy, and reverse its sign.", "The finest k-mesh has 1,200 points. The directions' energies are summed on it by tetrahedra, which have no smearing but converge more slowly with the k-mesh. The density, the spin and orbital moments and the elements' shares have a Gaussian smearing of 0.1 eV. The PAW data and the cutoff, of 561 eV, are the defaults of the DFT code.", "The remaining notes are on the crystal's structure and ground state.", "In its magnetic order, a distortion strains the crystal by up to 1.0% and shifts atoms by up to 0.02 Å, which is averaged out in the structure that is given."]}, "run_times": {"this_property": ["r²SCAN single point (14 atoms, 150 k-points, spin-polarised): 51 s on 8 vCPUs (Intel Xeon).", "NumPy and SciPy, dipolar sum over the spin density: 5 s on 8 vCPUs (Intel Xeon).", "r²SCAN single point with force-theorem magnetic anisotropy, continued from the converged state (14 atoms, 150 k-points, 1,200-point k-mesh for the non-self-consistent bands, spin-polarised): 7.0 min on 8 vCPUs (Intel Xeon).", "Together these used 63 vCPU-minutes."]}}